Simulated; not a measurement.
{"formula": "Sr2CaF6", "space_group": "Immm", "property": "lattice thermal conductivity", "of": {"temperature_K": 300}, "method": {"name": "the phonons' Boltzmann equation with three-phonon, four-phonon and isotope scattering, and wave-like tunnelling between branches, on forces from r²SCAN", "program": "The DFT code, phono3py 4.13 and FourPhonon 1.3, with our own scripts for the force constants", "known_error": "In our test of r²SCAN near 300 K on 44 crystals that are bonded in three dimensions, it lay typically 13% above single crystals' measured values and 50% above polycrystals', and one in ten was off by a factor of 2."}, "notes": ["Sr and Ca are ordered here on sites with like surroundings, over which a real sample may mix them at random. The conductivity is the ordered model's. Scattering by disorder is left out, so the disordered alloy's may be several times lower, above all where it mixes unlike masses.", "The conductivity is a mean over directions, for the perfect lattice as it is at 0 K, whether or not that survives to this temperature.", "The force constants were fitted to the forces in 132 randomly displaced supercells, with Born charges found by perturbation theory with r²SCAN.", "The strongest bonds set the cubic forces' share, which says little of a loosely held atom.", "The carriers' medians are weighted by the heat that each mode carries, and that of the free path needn't be the product of the other two. These medians follow whichever modes still carry the heat, so more scattering can raise them.", "Branches are counted from the lowest at each wavevector.", "The phonons' mesh has 1,170 wavevectors, and a listed mode's share of the heat is that of all its equivalent wavevectors together. The modes nearest Γ also stand for the longer waves that the mesh misses, so their shares, and those of the lowest frequencies, depend on the mesh.", "Tunnelling between branches is in the conductivity, and is left out of the shares of the heat and of the medians.", "An element's sites are numbered in the order in which the structure lists them.", "Wavevectors q are in the reciprocal axes of the conventional cell.", "The remaining notes are on the crystal's structure and ground state.", "The gap of a halide in r²SCAN is typically 25 to 35% too narrow, by our tests."], "structure": {"cell": {"a": 4.017, "b": 5.687, "c": 12.008}, "sites": [["Sr", "4i", 0, 0, 0.335], ["Ca", "2a", 0, 0, 0], ["F", "4h", 0, 0.2637, 0.5], ["F", "8l", 0, 0.243, 0.161]], "relaxed_in": "r²SCAN", "starting_structure": "a calculated one, made by putting other elements into a structure from the Materials Project or the Crystallography Open Database and relaxing it with the learned potential PET-OMat"}, "values": {"conductivity_W_per_m_K": 5.3, "conductivity_by_axis_W_per_m_K": {"a": 5.6, "b": 5.1, "c": 5.1}, "isotopically_pure_conductivity_W_per_m_K": 5.3, "conductivity_in_100_nm_grains_W_per_m_K": 3.9, "conductivity_by_axis_within_one_100_nm_grain_W_per_m_K": {"a": 4.2, "b": 3.8, "c": 3.6}, "frequency_below_which_heat_is_carried_in_100_nm_grains_cm-1": {"50%": 89, "90%": 245}, "percent_of_heat_by_the_lowest_three_branches_in_100_nm_grains": 63, "lattice_thermal_diffusivity_mm2_per_s": 2.2, "isochoric_heat_capacity_MJ_per_m3_K": 2.44, "heat_carriers": {"median_free_path_nm": 21, "median_speed_km_per_s": 2.9, "median_lifetime_ps": 6.4, "percent_of_heat_capacity_that_carries_half_the_heat": 1.1}, "frequency_below_which_heat_is_carried_cm-1": {"50%": 69, "90%": 221}, "percent_of_heat_by_frequency_cm-1": {"0 to 50": 38, "50 to 100": 31, "100 to 150": 13, "150 to 200": 6, "200 to 250": 6, "250 to 300": 5, "over 300": 1}, "percent_of_heat_by_branch": {"1": 16, "2": 32, "3": 25, "4": 4, "5": 3, "6": 3, "7 to 27": 17}, "modes_that_carry_the_most_heat": [{"branch": 3, "at": "q = (0, 1/9, 0)", "equivalent_wavevectors": 2, "frequency_cm-1": 38, "speed_km_per_s": 5.8, "lifetime_ps": 45, "percent_of_heat": 3.2}, {"branch": 2, "at": "q = (0, 0, 1/5)", "equivalent_wavevectors": 2, "frequency_cm-1": 19, "speed_km_per_s": 3.3, "lifetime_ps": 150, "percent_of_heat": 2.8}, {"branch": 3, "at": "q = (1/13, 0, 1/5)", "equivalent_wavevectors": 4, "frequency_cm-1": 49, "speed_km_per_s": 5.7, "lifetime_ps": 25, "percent_of_heat": 2.7}, {"branch": 2, "at": "q = (1/13, 0, 0)", "equivalent_wavevectors": 2, "frequency_cm-1": 21, "speed_km_per_s": 3.3, "lifetime_ps": 110, "percent_of_heat": 2.6}, {"branch": 2, "at": "q = (1/13, 1/9, 1/5)", "equivalent_wavevectors": 8, "frequency_cm-1": 35, "speed_km_per_s": 3.2, "lifetime_ps": 37, "percent_of_heat": 2.3}, {"branch": 2, "at": "q = (0, 1/9, 1/5)", "equivalent_wavevectors": 4, "frequency_cm-1": 27, "speed_km_per_s": 3.2, "lifetime_ps": 55, "percent_of_heat": 1.9}, {"branch": 2, "at": "q = (1/13, 1/9, 0)", "equivalent_wavevectors": 4, "frequency_cm-1": 29, "speed_km_per_s": 3.1, "lifetime_ps": 53, "percent_of_heat": 1.8}, {"branch": 3, "at": "q = (0, 0, 1/5)", "equivalent_wavevectors": 2, "frequency_cm-1": 31, "speed_km_per_s": 5.6, "lifetime_ps": 34, "percent_of_heat": 1.8}], "heat_capacity_weighted_anharmonic_linewidth_percent_of_frequency": 2.9, "cubic_forces_at_classical_thermal_displacements_percent_of_harmonic": 21, "four_phonon_percent_of_heat_carrying_phonons_scattering": 8, "tunnelling_percent_of_conductivity": 8}, "ground_state": {"method": "r²SCAN", "program": "dft", "energy_above_hull_meV_per_atom": 12, "magnetic_order": "none"}, "notes_on_the_results": {"notes": ["The conductivity would be 9% higher without four-phonon scattering, and 1% lower in the relaxation-time approximation.", "Our own correction for the longest sound waves, which phono3py's mesh samples poorly, gives 11% of the conductivity.", "The grains' walls are taken to scatter every phonon. The conductivity in grains includes 0.43 W/(m K) of tunnelling, which was calculated again with the walls' scattering added to the modes' widths. The values by axis within one grain include tunnelling.", "Tunnelling isn't calculated again for the mean values without four-phonon scattering and with one isotope of each element, but is held at 0.42 W/(m K).", "By the fitted force constants, the lowest optical mode at Γ is 117 cm⁻¹, moving the atoms mostly along a, with 92% of its kinetic energy on Sr; and the lowest mode of the waves that double the cell, at q = (0, 1/2, 1/2), is 77 cm⁻¹, moving the atoms mostly along a, with 71% of its kinetic energy on Sr and 29% on F (22% on F2). A mode can be low because its atoms are heavy, so these shares needn't show which atom is held most loosely.", "A separate calculation of its harmonic spectrum, by frozen waves, found no imaginary mode at its own wavevectors."]}, "run_times": {"this_property": ["Drawing of randomly displaced supercells: 1 s on 4 vCPUs (AMD EPYC).", "r²SCAN single point, 134 runs: from 8 s (27 atoms, 6 k-points) to 28 s (45 atoms, 2×2×2 k-mesh) on 4 vCPUs (AMD EPYC), summing to 34 min.", "r²SCAN single point, 2 runs (45 atoms, 9 k-points): 10 s each on 16 vCPUs (AMD EPYC).", "r²SCAN DFPT permittivity and Born charges with their ground state (9 atoms, 64 k-points, further k-points of its own for the field's response): 19 s on 4 vCPUs (AMD EPYC).", "phono3py and FourPhonon, phonon Boltzmann transport with three-phonon scattering and randomly sampled four-phonon processes, after a fit of force constants to given forces (9 atoms, 1,170 three-phonon q-points): 5.3 min on 16 vCPUs (AMD EPYC).", "Together these used 3.8 vCPU-hours."]}}